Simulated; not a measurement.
{"subject": "A step of wet etching: the Ge–Sn bond of Ge(OH)₃–SnH₃, attacked in water by H₂O₂, as an oxidant, with 3 further water molecules", "context": "The cluster is a free molecule that stands for one site of GeSn, with no lattice to hold it. The etchant is met in peroxide baths. Clusters and etchants are crossed systematically, so this needn't be a workable etch, and one step's rate isn't a film's etch rate.", "cluster_smiles": "[OH][Ge:1]([OH])([OH])[SnH3:2]", "etchant_smiles": "[OH:3][OH:4]", "numbered_atoms": "1 is the centre, 2 leaves it, and 3 or an atom like it attacks, and parts from 4. Protons on N, O, S and halogens are free to move, so the names are of the starting forms.", "total_charge": 0, "method": {"search": "A learned potential (OrbMol-v2), with a correction for the solvent that we fitted to DFT, searched at random for the complexes, intermediates and saddles, with protons passing directly or by way of the other molecules. It kept only paths on which the named etchant breaks the named bond, though a water may bind the centre too, and which leave the cluster's other bonds whole. So an attack by another of the molecules, on another bond or on a capping group may be faster. Most of that search ran on a quicker network that we taught to copy the potential, which then refined the lowest. A further search sought only a 1,2-shift, in which the oxidant's O binds one end of the bond, and the other end moves on to it as the oxidant splits. All structures are closed shells, so no path by way of radicals, or of the solid's own electrons and holes, was searched.", "structures_and_vibrations": "B3LYP-D4 in PySCF, in a C-PCM continuum of water with SMD's radii (but at least 2 Å for metals), then converged the lowest candidates, followed each saddle downhill to both its ends by relaxations in short steps, and gave the vibrations, by differences of its forces. Its basis is def2-SVP on H to F, and def2-TZVP on heavier atoms without the main groups' f functions, with diffuse functions on N, chalcogens and halogens. Every structure, vibration and energy here is from DFT or beyond. ", "energies": "Final energies are single points by PySCF, in the def2-TZVPD basis with density fitting, in SMD's continuum of water at 25 °C, with SMD18's radii for Br and I and at least 2 Å for each metal. Elements past Kr have def2's scalar-relativistic core potentials, and there is no other relativity, no spin–orbit coupling and no counterpoise correction. The second continuum is C-PCM, with 1.2 times the van der Waals radii (1.32 Å for H, and at least 2.4 Å for metals) and no surface tensions. The values in a vacuum are on the same structures. There most ions with two or more negative charges don't bind their last electrons, which only the basis holds in. CCSD(T) is a composite estimate of its basis limit in a vacuum, with ωB97M-V's solvation energy added: Hartree–Fock in quadruple zeta, MP2's correlation extrapolated from triple and quadruple zeta (both by PySCF), and Psi4's DLPNO-CCSD(T) less its local MP2 in triple zeta, with its normal cut-offs, but for a tight one on pairs and looser ones on triples. The bases are jun-cc-pV(n+d)Z for H, B to F and Al to Cl, cc-pwCVnZ for the d block, and aug-cc-pwCVnZ less its highest diffuse shell for the heavier p block, with core potentials from Cu on. The d block's outer cores and the heavier p block's d shells are correlated, and other cores are frozen. On 14 small reactions of ours, the local approximation was 0.014 eV (0.6% of their mean size) from canonical CCSD(T) on average, and at most 0.04 eV (3%), and bound every complex a little too weakly.", "charges_and_bond_orders": "Charges, Wiberg's bond orders (both in intrinsic atomic orbitals) and frontier levels are ωB97M-V's in SMD. Atoms are numbered by their lines in that point's own structure, and angles are in degrees.", "free_energies": "A free energy adds to each method's energy the zero-point and thermal terms of a rigid rotor and harmonic oscillator, with Grimme's free-rotor entropy for soft modes, at 1 mol/L. Each state is the lowest arrangement that was found for it, with no symmetry number or entropy of conformers, so values are for one bond. Changes of conformer and of hydrogen bonds, the moves of protons away from an intermediate's centre or within the reactants' and products' complexes, and a metal's uptake of water are all taken to be fast.", "barriers_and_rates": "The barrier is the largest rise in free energy along the path, from the separate reactants, their complex, or any intermediate that is reached before that rise's top. B3LYP-D4, with estimated thermal terms, judges which minima off the path are so reached. But where such a minimum seemed deep enough to raise the barrier, and its way in lay within about 30 kJ/mol of that top, ωB97M-V at 25 °C settles it for all methods. Every method's barrier is along the path that is lowest by ωB97M-V, which needn't be its own lowest. Rates are Eyring's, with no tunnelling or recrossing. The continuum is that of pure water at 25 °C at every temperature, which is a rough stand-in for a hot or concentrated bath, and its own entropy is counted in the energy. Bringing molecules together costs a gas's entropy here, so a barrier from the separate reactants probably grows too fast with temperature, by roughly 15 kJ/mol in 100 K, and these rates give no reliable activation energy."}, "known_errors": "These calculations missed their check against measurements, in every method. On 31 measured rates of molecules in water, ωB97M-V's barriers are 13 kJ/mol (17%) off on average, which is over a hundredfold in rate. It orders 49 of 53 clearly different pairs of molecules' rates rightly, but its differences are about as far off as the measured ones are large. Against 19 etch rates of Si, Ge and their compounds, each taken as one site's barrier, it's 27 kJ/mol (30%) off, and orders only 16 of 21 clear pairs rightly, so it doesn't predict selectivities. Its 22 activation energies are 30 kJ/mol (51%) too low on average. No molecule tested an oxidation, fluoride's attack on Si, or any bond of Si or Ge but Si–O, and nothing tested HfO₂, ZrO₂, a low-k film or any III–V compound but AlN. In our oxidations by peroxides, ωB97M-V is on average 14 kJ/mol (about 12% of the barrier) above CCSD(T) at 100 highest saddles whose O–O is over 1.7 Å, by up to 49, but on average level with it at 292 shorter ones. So a barrier with a long O–O is probably too high, and its choice between two mechanisms with unlike O–O lengths is unreliable. The products' complex is the lowest oxidised form that was found, which may lie further steps beyond the last saddle. In our own tests, three new searches in place of the one, with an earlier and less thorough way of following them up, moved 102 barriers by 4 kJ/mol (6%) on average, 13 of them by over 10, and by at most 26. Converging and vibrating the structures again in a triple-zeta basis on every atom moved 21 smaller cases' barriers by 1.2 kJ/mol (1.4%) on average, and by at most 4. The forces leave out the grid's response. Adding it, on a finer grid, moved 34 structures' free energies by 0.3 kJ/mol on average (0.4% of a typical barrier), and by at most 3.", "separate_reactants": {"about": "The zero of every level is the cluster alone at 1 mol/L, and the etchant together with its waters at 1 mol/L, each in the continuum.", "cluster": {"centre": "Ge2", "centre's_charge": 1.27, "centre's_neighbours": [{"atoms": "Ge2–Sn5", "group": "SnH₃, which leaves", "length_ang": 2.63, "bond_order": 0.86, "charge": 0.58}, {"atoms": "Ge2–O1", "group": "OH", "length_ang": 1.817, "bond_order": 0.73, "charge": -0.89, "hydrogen_bonds_accepted": 0, "angle_from_the_leaving_atom": 115}, {"atoms": "Ge2–O3", "group": "OH", "length_ang": 1.804, "bond_order": 0.75, "charge": -0.89, "hydrogen_bonds_accepted": 0, "angle_from_the_leaving_atom": 118}, {"atoms": "Ge2–O4", "group": "OH", "length_ang": 1.81, "bond_order": 0.74, "charge": -0.89, "hydrogen_bonds_accepted": 0, "angle_from_the_leaving_atom": 117}], "highest_filled_eV": -9.668, "lowest_empty_eV": 0.619}, "etchant_with_its_waters": {"molecules": "H₂O₂ + 3 H₂O", "highest_filled_eV": -10.452}}, "mechanism": "oxidation in several steps", "lowest_path_found": [{"point": "the reactants' complex", "molecules": "GeSnH₆O₃ + H₂O₂ + 3 H₂O", "free_energy_at_25_C_kJ_per_mol": {"ωB97M-V": 22.2, "PBE0-D3(BJ)": 17.6, "r²SCAN-D4": 15.4, "LC-ωPBE-D3(BJ)": 24.0, "ωB97M-V in C-PCM": 17.1}, "energy_without_thermal_terms_by_ωB97M-V_kJ_per_mol": -42.8, "centre": "Ge2", "centre's_charge": 1.24, "centre's_neighbours": [{"atoms": "Ge2–Sn5", "group": "SnH₃, which leaves", "length_ang": 2.623, "bond_order": 0.87, "charge": 0.6}, {"atoms": "Ge2–O1", "group": "OH", "length_ang": 1.823, "bond_order": 0.72, "charge": -0.84, "hydrogen_bonds_accepted": 1, "angle_from_the_leaving_atom": 117}, {"atoms": "Ge2–O3", "group": "OH", "length_ang": 1.816, "bond_order": 0.74, "charge": -0.86, "hydrogen_bonds_accepted": 1, "angle_from_the_leaving_atom": 109}, {"atoms": "Ge2–O4", "group": "OH", "length_ang": 1.798, "bond_order": 0.77, "charge": -0.9, "hydrogen_bonds_accepted": 0, "angle_from_the_leaving_atom": 119}]}, {"point": "saddle 1", "what": "Between the two ends of its descents, Ge2–O6 forms, H18 moves from O6 to O9, H20 moves from O8 to O3 and H22 moves from O9 to O8.", "unstable_mode_per_cm": "594i", "that_mode_mostly_changes": ["O9–H22", "O8–H22"], "free_energy_at_25_C_kJ_per_mol": {"ωB97M-V": 90.7, "PBE0-D3(BJ)": 86.9, "r²SCAN-D4": 68.1, "LC-ωPBE-D3(BJ)": 94.6, "ωB97M-V in C-PCM": 87.6}, "energy_without_thermal_terms_by_ωB97M-V_kJ_per_mol": 30.0, "centre": "Ge2", "centre's_charge": 1.24, "centre's_neighbours": [{"atoms": "Ge2–Sn5", "group": "SnH₃, which leaves", "length_ang": 2.632, "bond_order": 0.86, "charge": 0.52}, {"atoms": "Ge2–O1", "group": "OH", "length_ang": 1.898, "bond_order": 0.6, "charge": -0.94, "hydrogen_bonds_accepted": 0, "angle_from_the_leaving_atom": 99}, {"atoms": "Ge2–O3", "group": "OH", "length_ang": 1.869, "bond_order": 0.62, "charge": -0.83, "hydrogen_bonds_accepted": 1, "angle_from_the_leaving_atom": 126}, {"atoms": "Ge2–O4", "group": "OH", "length_ang": 1.814, "bond_order": 0.74, "charge": -0.9, "hydrogen_bonds_accepted": 0, "angle_from_the_leaving_atom": 123}, {"atoms": "Ge2–O6", "group": "O(O)", "length_ang": 2.098, "bond_order": 0.38, "charge": -0.51, "hydrogen_bonds_accepted": 1, "angle_from_the_leaving_atom": 88}], "other_changing_bonds": [{"atoms": "O3–H20", "length_ang": 1.528, "bond_order": 0.19}, {"atoms": "O6–H18", "length_ang": 1.469, "bond_order": 0.23}, {"atoms": "O8–H20", "length_ang": 1.033, "bond_order": 0.64}, {"atoms": "O8–H22", "length_ang": 1.171, "bond_order": 0.46}, {"atoms": "O9–H18", "length_ang": 1.049, "bond_order": 0.62}, {"atoms": "O9–H22", "length_ang": 1.25, "bond_order": 0.38}]}, {"point": "intermediate 1", "what": "an adduct", "molecules": "GeSnH₈O₅ + 3 H₂O", "free_energy_at_25_C_kJ_per_mol": {"ωB97M-V": 44.4, "PBE0-D3(BJ)": 48.5, "r²SCAN-D4": 39.4, "LC-ωPBE-D3(BJ)": 51.9, "ωB97M-V in C-PCM": 39.9}, "energy_without_thermal_terms_by_ωB97M-V_kJ_per_mol": -17.3, "centre": "Ge2", "centre's_charge": 1.21, "centre's_neighbours": [{"atoms": "Ge2–Sn5", "group": "SnH₃, which leaves", "length_ang": 2.629, "bond_order": 0.86, "charge": 0.6}, {"atoms": "Ge2–O1", "group": "OH₂", "length_ang": 2.33, "bond_order": 0.23, "charge": -0.75, "hydrogen_bonds_accepted": 0, "angle_from_the_leaving_atom": 87}, {"atoms": "Ge2–O3", "group": "OH", "length_ang": 1.822, "bond_order": 0.73, "charge": -0.84, "hydrogen_bonds_accepted": 1, "angle_from_the_leaving_atom": 128}, {"atoms": "Ge2–O4", "group": "OH", "length_ang": 1.829, "bond_order": 0.7, "charge": -0.84, "hydrogen_bonds_accepted": 1, "angle_from_the_leaving_atom": 121}, {"atoms": "Ge2–O7", "group": "O(O)", "length_ang": 1.9, "bond_order": 0.6, "charge": -0.54, "hydrogen_bonds_accepted": 0, "angle_from_the_leaving_atom": 95}]}, {"point": "saddle 2", "what": "Between the two ends of its descents, Sn5–O6 forms, Ge2–Sn5 breaks, O6–O7 breaks, H17 moves from O1 to O8 and H19 moves from O8 to O7.", "unstable_mode_per_cm": "468i", "that_mode_mostly_changes": ["O6–O7", "Sn5–O6"], "free_energy_at_25_C_kJ_per_mol": {"ωB97M-V": 129.2, "PBE0-D3(BJ)": 105.7, "r²SCAN-D4": 63.6, "LC-ωPBE-D3(BJ)": 153.0, "ωB97M-V in C-PCM": 115.0}, "energy_without_thermal_terms_by_ωB97M-V_kJ_per_mol": 72.0, "centre": "Ge2", "centre's_charge": 1.36, "centre's_neighbours": [{"atoms": "Ge2–Sn5", "group": "SnH₃(O), which leaves", "length_ang": 2.771, "bond_order": 0.58, "charge": 0.64}, {"atoms": "Ge2–O1", "group": "OH₂", "length_ang": 1.914, "bond_order": 0.52, "charge": -0.7, "hydrogen_bonds_accepted": 0, "angle_from_the_leaving_atom": 117}, {"atoms": "Ge2–O3", "group": "OH", "length_ang": 1.853, "bond_order": 0.64, "charge": -0.85, "hydrogen_bonds_accepted": 1, "angle_from_the_leaving_atom": 102}, {"atoms": "Ge2–O4", "group": "OH", "length_ang": 1.803, "bond_order": 0.75, "charge": -0.88, "hydrogen_bonds_accepted": 0, "angle_from_the_leaving_atom": 134}, {"atoms": "Ge2–O6", "group": "O(O)(Sn)", "length_ang": 1.897, "bond_order": 0.65, "charge": -0.58, "hydrogen_bonds_accepted": 0, "angle_from_the_leaving_atom": 60}], "other_changing_bonds": [{"atoms": "O1–H17", "length_ang": 1.028, "bond_order": 0.64}, {"atoms": "Sn5–O6", "length_ang": 2.466, "bond_order": 0.27}, {"atoms": "O6–O7", "length_ang": 1.724, "bond_order": 0.67}, {"atoms": "O8–H17", "length_ang": 1.536, "bond_order": 0.19}]}, {"point": "the products' complex", "molecules": "GeSnH₆O₄ + 4 H₂O", "free_energy_at_25_C_kJ_per_mol": {"ωB97M-V": -339.7, "PBE0-D3(BJ)": -330.1, "r²SCAN-D4": -343.0, "LC-ωPBE-D3(BJ)": -341.3, "ωB97M-V in C-PCM": -339.2}, "energy_without_thermal_terms_by_ωB97M-V_kJ_per_mol": -407.5, "centre": "Ge2", "centre's_charge": 1.75, "centre's_neighbours": [{"atoms": "Ge2–Sn5", "group": "SnH₃(O), which leaves", "length_ang": 3.451, "bond_order": 0, "charge": 1.06}, {"atoms": "Ge2–O1", "group": "OH", "length_ang": 1.776, "bond_order": 0.77, "charge": -0.91, "hydrogen_bonds_accepted": 0}, {"atoms": "Ge2–O3", "group": "OH", "length_ang": 1.772, "bond_order": 0.79, "charge": -0.89, "hydrogen_bonds_accepted": 0}, {"atoms": "Ge2–O4", "group": "OH", "length_ang": 1.781, "bond_order": 0.77, "charge": -0.87, "hydrogen_bonds_accepted": 0}, {"atoms": "Ge2–O6", "group": "O(Sn)", "length_ang": 1.766, "bond_order": 0.79, "charge": -0.97, "hydrogen_bonds_accepted": 1}]}], "barrier": {"at_25_C_kJ_per_mol": {"ωB97M-V": 129.2, "PBE0-D3(BJ)": 105.7, "r²SCAN-D4": 68.1, "LC-ωPBE-D3(BJ)": 153.0, "ωB97M-V in C-PCM": 115.0}, "range_over_the_methods_kJ_per_mol": 84.9, "that_range_as_percent_of_ωB97M-V's_barrier": 66, "by_ωB97M-V_it_runs": "from the separate reactants to saddle 2", "its_parts_by_ωB97M-V_kJ_per_mol": {"energy_in_a_vacuum": -35.6, "the_continuum": 107.6, "zero_point_energy": 0.3, "thermal_enthalpy": -3.0, "minus_T_times_entropy": 59.9}, "the_same_rise_by_the_structures'_B3LYP-D4_kJ_per_mol": 99.8}, "rates": [{"celsius": 25, "barrier_by_ωB97M-V_kJ_per_mol": 129.2, "log10_of_the_rate_per_second_with_1_mol_per_L_of_etchant": {"ωB97M-V": -9.8, "PBE0-D3(BJ)": -5.7, "r²SCAN-D4": 0.9, "LC-ωPBE-D3(BJ)": -14.0, "ωB97M-V in C-PCM": -7.4}, "log10_of_the_dilute_rate_constant_from_the_separate_reactants_by_ωB97M-V_L_per_mol_s": -9.8}, {"celsius": 80, "barrier_by_ωB97M-V_kJ_per_mol": 140.8, "log10_of_the_rate_per_second_with_1_mol_per_L_of_etchant": {"ωB97M-V": -8.0, "PBE0-D3(BJ)": -4.5, "r²SCAN-D4": 1.0, "LC-ωPBE-D3(BJ)": -11.5, "ωB97M-V in C-PCM": -5.9}}], "another_path": {"mechanism": "oxidation in several steps", "points": ["the reactants' complex", {"point": "saddle 3", "what": "Between the two ends of its descents, Sn5–O6 forms, Ge2–Sn5 breaks, H11 moves from O10 to O1 and H24 moves from O6 to O10.", "unstable_mode_per_cm": "98i", "that_mode_mostly_changes": ["Ge2–Sn5", "Sn5–O6"], "free_energy_at_25_C_kJ_per_mol": {"ωB97M-V": 111.2, "PBE0-D3(BJ)": 109.0, "r²SCAN-D4": 95.0, "LC-ωPBE-D3(BJ)": 126.4, "ωB97M-V in C-PCM": 102.2}, "energy_without_thermal_terms_by_ωB97M-V_kJ_per_mol": 51.2, "centre": "Ge2", "centre's_charge": 1.08, "centre's_neighbours": [{"atoms": "Ge2–Sn5", "group": "SnH₃(O), which leaves", "length_ang": 2.852, "bond_order": 0.57, "charge": 0.82}, {"atoms": "Ge2–O1", "group": "OH₂", "length_ang": 1.981, "bond_order": 0.5, "charge": -0.7, "hydrogen_bonds_accepted": 0, "angle_from_the_leaving_atom": 109}, {"atoms": "Ge2–O3", "group": "OH", "length_ang": 1.835, "bond_order": 0.73, "charge": -0.84, "hydrogen_bonds_accepted": 1, "angle_from_the_leaving_atom": 127}, {"atoms": "Ge2–O4", "group": "OH", "length_ang": 1.819, "bond_order": 0.77, "charge": -0.88, "hydrogen_bonds_accepted": 0, "angle_from_the_leaving_atom": 125}], "other_changing_bonds": [{"atoms": "Sn5–O6", "length_ang": 2.234, "bond_order": 0.34}]}, {"point": "intermediate 2", "what": "an intermediate with the bond broken and nothing in its place", "molecules": "GeH₄O₃ + SnH₄O₂ + 3 H₂O", "free_energy_at_25_C_kJ_per_mol": {"ωB97M-V": 70.3, "PBE0-D3(BJ)": 81.6, "r²SCAN-D4": 71.7, "LC-ωPBE-D3(BJ)": 97.7, "ωB97M-V in C-PCM": 65.7}, "energy_without_thermal_terms_by_ωB97M-V_kJ_per_mol": 6.8, "centre": "Ge2", "centre's_charge": 0.85, "centre's_neighbours": [{"atoms": "Ge2–Sn5", "group": "SnH₃(O), which leaves", "length_ang": 4.192, "bond_order": 0, "charge": 1.05}, {"atoms": "Ge2–O1", "group": "OH", "length_ang": 1.883, "bond_order": 0.72, "charge": -0.85, "hydrogen_bonds_accepted": 1, "angle_from_the_leaving_atom": 158}, {"atoms": "Ge2–O3", "group": "OH", "length_ang": 1.889, "bond_order": 0.71, "charge": -0.86, "hydrogen_bonds_accepted": 1, "angle_from_the_leaving_atom": 79}, {"atoms": "Ge2–O4", "group": "OH₂", "length_ang": 2.104, "bond_order": 0.44, "charge": -0.71, "hydrogen_bonds_accepted": 0, "angle_from_the_leaving_atom": 70}]}, {"point": "saddle 4", "what": "Between the two ends of its descents, Ge2–O6 forms, O6–O7 breaks, H13 moves from O4 to O10 and H24 moves from O10 to O7.", "unstable_mode_per_cm": "440i", "that_mode_mostly_changes": ["O6–O7", "Ge2–O6"], "free_energy_at_25_C_kJ_per_mol": {"ωB97M-V": 130.6, "PBE0-D3(BJ)": 124.1, "r²SCAN-D4": 84.5, "LC-ωPBE-D3(BJ)": 168.8, "ωB97M-V in C-PCM": 113.9}, "energy_without_thermal_terms_by_ωB97M-V_kJ_per_mol": 76.1, "centre": "Ge2", "centre's_charge": 1.01, "centre's_neighbours": [{"atoms": "Ge2–Sn5", "group": "SnH₃(O), which leaves", "length_ang": 3.341, "bond_order": 0.17, "charge": 0.98}, {"atoms": "Ge2–O1", "group": "OH", "length_ang": 1.845, "bond_order": 0.74, "charge": -0.91, "hydrogen_bonds_accepted": 0, "angle_from_the_leaving_atom": 127}, {"atoms": "Ge2–O3", "group": "OH", "length_ang": 1.887, "bond_order": 0.64, "charge": -0.86, "hydrogen_bonds_accepted": 1, "angle_from_the_leaving_atom": 136}, {"atoms": "Ge2–O4", "group": "OH₂", "length_ang": 2.035, "bond_order": 0.45, "charge": -0.7, "hydrogen_bonds_accepted": 0, "angle_from_the_leaving_atom": 105}, {"atoms": "Ge2–O6", "group": "O(O)(Sn)", "length_ang": 2.209, "bond_order": 0.4, "charge": -0.56, "hydrogen_bonds_accepted": 0, "angle_from_the_leaving_atom": 38}], "other_changing_bonds": [{"atoms": "O6–O7", "length_ang": 1.661, "bond_order": 0.77}]}, "the products' complex"], "barrier_at_25_C_kJ_per_mol": {"ωB97M-V": 130.6, "PBE0-D3(BJ)": 124.1, "r²SCAN-D4": 95.0, "LC-ωPBE-D3(BJ)": 168.8, "ωB97M-V in C-PCM": 113.9}}, "net_reaction": {"about": "That bond's reaction with the neutral reagent, between separate molecules in the continuum with no explicit water, each at 1 mol/L but for water, which is pure. The path's own products may differ from these, as by taking up water. Against eight measured equilibria, ωB97M-V's net reactions are 28 kJ/mol (109%) too favourable for the four in which HF replaces a borate's OH, and 6 (47%) off on average for the rest.", "smiles": "OO + [OH][Ge]([OH])([OH])[SnH3] >> O + [OH][Ge]([OH])([OH])[O][SnH3]", "free_energy_at_25_C_kJ_per_mol": {"ωB97M-V": -353.6, "PBE0-D3(BJ)": -337.8, "r²SCAN-D4": -350.5, "LC-ωPBE-D3(BJ)": -356.7, "CCSD(T)": -367.2, "ωB97M-V in C-PCM": -356.6}, "energy_without_thermal_terms_by_ωB97M-V_kJ_per_mol": -367.5}, "other_saddles_or_held_points": {"about": "These are the structures' own B3LYP-D4 energies, with no thermal terms, above the reactants' complex. None is on the paths above.", "list": [{"between": ["the products' complex", "an intermediate with the bond whole"], "is_a_saddle": true, "energy_kJ_per_mol": 106.1, "changing_bonds_ang": ["Ge–Sn 2.74", "Ge–O 2.05", "Sn–O 2.49", "O–O 1.64", "O–H 1.48", "O–H 1.04"]}, {"between": ["the products' complex", "an intermediate with the bond broken and nothing in its place"], "is_a_saddle": true, "energy_kJ_per_mol": 107.0, "changing_bonds_ang": ["Ge–O 2.40", "O–O 1.61", "O–H 1.52", "O–H 1.03"]}]}, "starts_in_the_search": 13002, "series": ["M(OH)₃–M′H₃, in which what changes is the elements M and M′", "Ge(OH)₃–SnH₃ with each etchant"], "structures_ang": {"the separate cluster": ["O -2.094 -0.642 -0.150", "Ge -0.361 -0.566 0.392", "O 0.138 -2.298 0.310", "O -0.402 -0.466 2.198", "Sn 1.116 1.217 -0.856", "H -2.398 0.211 -0.502", "H 0.283 -2.593 -0.602", "H -0.485 0.450 2.508", "H 2.706 1.077 -0.251", "H 0.452 2.754 -0.523", "H 1.045 0.856 -2.523"], "the reactants' complex": ["O -0.369 0.685 -2.429", "Ge -0.965 -0.019 -0.856", "O -0.433 1.103 0.469", "O 0.141 -1.435 -0.823", "Sn -3.548 -0.432 -0.659", "O 2.314 -1.194 1.993", "O 1.063 -1.870 1.759", "O -0.689 -0.185 2.877", "O 2.355 1.017 -2.308", "O 2.311 1.002 0.393", "H -0.921 1.417 -2.750", "H 0.554 1.182 0.488", "H 0.472 -1.624 0.087", "H -3.846 -0.913 0.952", "H -3.968 -1.658 -1.769", "H -4.336 1.037 -1.027", "H 0.402 -1.318 2.271", "H 2.304 -0.439 1.344", "H -1.583 -0.551 2.960", "H -0.707 0.358 2.049", "H 1.381 0.907 -2.440", "H 2.754 0.231 -2.711", "H 2.438 0.986 -0.594", "H 2.874 1.717 0.725"], "saddle 1": ["O 0.473 1.632 2.616", "Ge -0.084 0.964 0.929", "O 1.563 1.394 0.157", "O -0.033 -0.718 1.609", "Sn -2.314 2.331 0.637", "O -0.389 0.219 -1.008", "O -1.774 -0.172 -1.148", "O 2.986 -0.566 -0.658", "O 1.139 -1.607 -1.809", "O -1.062 -2.659 -0.204", "H 0.275 2.578 2.685", "H 2.064 1.910 0.810", "H -0.358 -1.394 0.982", "H -2.533 2.862 -0.978", "H -2.236 3.723 1.650", "H -3.681 1.417 1.126", "H -1.763 -1.101 -0.817", "H 0.446 -0.864 -1.545", "H 3.267 -1.104 0.101", "H 2.468 0.243 -0.279", "H 1.247 -1.577 -2.773", "H 2.157 -1.145 -1.248", "H -1.515 -3.494 -0.011", "H -0.342 -2.873 -0.822"], "intermediate 1": ["O -1.320 0.767 0.708", "Ge 0.939 0.460 0.225", "O 1.059 0.996 1.963", "O 0.565 -1.330 0.212", "Sn 0.535 1.962 -1.895", "O 3.457 -0.445 1.032", "O 2.798 0.220 -0.081", "O -0.560 -1.811 -2.283", "O -1.069 -0.040 3.376", "O -2.724 -0.426 -1.284", "H -1.892 0.307 0.038", "H 1.960 0.814 2.279", "H -0.230 -1.528 0.733", "H 0.779 0.954 -3.254", "H -1.060 2.563 -1.851", "H 1.681 3.229 -1.861", "H 3.332 -1.389 0.826", "H -0.194 0.271 3.045", "H -0.066 -1.718 -1.435", "H -2.010 -0.965 -1.708", "H -0.106 -1.209 -2.894", "H -0.955 -0.991 3.528", "H -3.397 -1.067 -1.009", "H -1.524 0.377 1.586"], "saddle 2": ["O -0.219 -0.837 -0.735", "Ge 0.287 0.355 0.675", "O 2.081 -0.100 0.605", "O 0.592 1.928 -0.152", "Sn -0.394 -0.367 3.262", "O -1.488 0.628 1.289", "O -2.846 1.293 0.460", "O -2.705 -0.641 -1.322", "O 3.469 0.065 -1.710", "O 1.208 -0.830 -2.875", "H 0.348 -0.820 -1.591", "H 2.275 -0.884 1.143", "H -0.218 2.462 -0.176", "H -1.571 -1.603 3.376", "H 1.128 -1.017 3.766", "H -0.776 0.961 4.270", "H -1.213 -0.807 -0.994", "H -3.488 1.159 1.177", "H -2.902 0.076 -0.647", "H -3.215 -1.417 -1.042", "H 3.686 0.997 -1.866", "H 3.024 0.047 -0.823", "H 2.079 -0.454 -2.573", "H 0.858 -0.193 -3.517"], "the products' complex": ["O -0.589 2.294 -0.391", "Ge 1.028 1.570 -0.520", "O 1.387 0.960 -2.144", "O 2.219 2.881 -0.332", "Sn 1.084 0.376 2.717", "O 1.252 0.284 0.669", "O 0.259 -2.081 -0.141", "O -0.457 -1.036 -2.549", "O -2.380 0.365 -1.029", "O -2.144 -1.452 1.076", "H -1.295 1.617 -0.592", "H 0.758 0.241 -2.404", "H 2.233 3.243 0.569", "H 1.752 -1.127 3.148", "H -0.589 0.529 3.006", "H 2.005 1.742 3.152", "H 0.729 -1.256 0.157", "H 0.853 -2.821 0.054", "H -0.185 -1.605 -1.788", "H -0.513 -1.616 -3.322", "H -2.387 -0.243 -0.252", "H -1.833 -0.113 -1.689", "H -1.288 -1.792 0.725", "H -1.899 -0.962 1.877"], "saddle 3": ["O 1.385 0.115 -0.036", "Ge -0.285 0.516 0.951", "O -1.208 1.417 -0.353", "O 0.328 2.037 1.737", "Sn -1.126 -1.811 2.370", "O -1.440 -2.018 0.168", "O -2.179 -3.231 -0.148", "O 2.346 2.011 -1.519", "O 0.042 3.404 -1.719", "O 0.848 -2.158 -1.198", "H 1.289 -0.735 -0.579", "H -1.754 0.814 -0.883", "H 0.751 1.856 2.592", "H -0.097 -1.227 3.649", "H -0.763 -3.499 2.307", "H -2.753 -1.458 2.764", "H -1.518 -3.936 -0.027", "H 1.558 2.606 -1.647", "H 2.997 2.542 -1.034", "H 1.775 0.856 -0.621", "H -0.316 3.459 -2.618", "H -0.488 2.700 -1.267", "H 0.654 -2.087 -2.145", "H -0.045 -2.174 -0.742"], "intermediate 2": ["O -0.707 -1.962 2.168", "Ge 0.554 -1.921 0.770", "O -0.817 -1.594 -0.488", "O 0.903 0.128 1.094", "Sn 2.785 -0.342 -2.409", "O 2.019 1.106 -1.107", "O 1.039 1.875 -1.850", "O -1.262 1.626 1.495", "O -2.720 -0.308 2.799", "O -1.556 0.959 -1.158", "H -0.295 -2.283 2.986", "H -0.512 -1.895 -1.359", "H 1.316 0.536 0.276", "H 3.875 -1.097 -1.347", "H 3.460 0.600 -3.654", "H 1.412 -1.246 -2.845", "H -1.872 1.019 1.982", "H 1.349 2.789 -1.718", "H 0.092 0.688 1.306", "H -1.510 1.513 0.545", "H -3.511 -0.588 2.314", "H -2.017 -0.970 2.556", "H -1.328 0.025 -0.918", "H -0.698 1.340 -1.438"], "saddle 4": ["O -1.925 0.174 -0.505", "Ge -0.393 -0.844 -0.652", "O -1.193 -2.221 0.359", "O 0.538 -0.085 0.991", "Sn 1.907 -0.674 -3.070", "O 0.734 0.605 -1.881", "O 1.227 2.162 -2.183", "O -1.010 0.350 3.086", "O -2.655 -1.731 2.554", "O 1.931 2.097 0.430", "H -1.837 0.975 -1.044", "H -0.631 -3.011 0.375", "H 1.058 0.757 0.802", "H 0.853 -1.572 -4.064", "H 2.864 -1.609 -2.014", "H 2.799 0.502 -3.925", "H -1.678 -0.378 2.983", "H 0.345 2.544 -2.329", "H -0.059 0.105 1.783", "H -1.512 1.174 2.984", "H -2.128 -1.992 1.750", "H -2.555 -2.467 3.177", "H 1.640 2.887 0.910", "H 1.680 2.252 -0.518"]}, "run_times": ["search by a learned potential (OrbMol-v2) plus a model of solvation, 3 runs (24 atoms): 461 to 765 s each on 32 vCPUs (AMD EPYC, Intel Xeon).", "convergence of saddles, with the descents to their ends, by B3LYP-D4 in C-PCM water, in PySCF, 8 runs (24 atoms): 334 to 1,346 s each on 8 vCPUs (AMD EPYC, Intel Xeon).", "relaxation of the lowest candidates by B3LYP-D4 in C-PCM water, in PySCF, 4 runs (24 atoms): 204 to 550 s each on 8 vCPUs (AMD EPYC, Intel Xeon).", "vibrations by B3LYP-D4 in C-PCM water, in PySCF, 9 runs (12 to 24 atoms): 130 to 1,101 s each on 16 vCPUs (AMD EPYC, Intel Xeon).", "def2-TZVPD single points in PySCF, in four functionals in SMD water, and in ωB97M-V also in C-PCM and a vacuum, 16 runs (3 to 24 atoms): 18 to 1,451 s each on 4 vCPUs (AMD EPYC, Intel Xeon).", "search by a learned potential (OrbMol-v2) plus a model of solvation, 4 runs (11 to 13 atoms): 81 to 167 s each on 16 vCPUs (AMD EPYC).", "relaxation of the lowest candidates by B3LYP-D4 in C-PCM water, in PySCF, 5 runs (3 to 13 atoms): 17 to 316 s each on 4 vCPUs (AMD EPYC, Intel Xeon).", "vibrations by B3LYP-D4 in C-PCM water, in PySCF, 4 runs (3 to 13 atoms): 7 to 258 s each on 4 vCPUs (AMD EPYC, Intel Xeon).", "search by a learned potential (OrbMol-v2) plus a model of solvation, 2 runs (3 to 4 atoms): 10 to 60 s each on 4 vCPUs (AMD EPYC)."]}